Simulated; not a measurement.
{"formula": "CaNi2F6", "space_group": "P-31m", "property": "quasiparticle band gap", "method": {"name": "G₀W₀ from r²SCAN, without phonons or spin–orbit coupling, but for the values that name the coupling", "program": "VASP 6.6.1", "known_error": "In our tests on 16 magnetic insulators of 3d metals, G₀W₀ from r²SCAN missed the measured gap, mostly an optical one, by 0.35 eV on average and by 1.1 at worst, and was usually too narrow."}, "notes": ["The d orbitals of Ni are filled as in the ground state, but neither r²SCAN nor G₀W₀ has a U.", "The least direct gap is taken within one spin.", "Excitations within a partly filled d shell can absorb light far below this gap.", "VASP gives the quasiparticle levels, in the ground state's magnetic order, and our own scripts extrapolate them in k-points and basis and interpolate them between k-points.", "The remaining notes are on the crystal's structure and ground state.", "r²SCAN+U can choose the wrong magnetic order, or give one to a crystal that really has none."], "caution": "The crystal's structure or ground state is in some doubt; see the notes after the results.", "structure": {"cell": {"a": 5.188, "c": 4.902}, "sites": [["Ca", "1a", 0, 0, 0], ["Ni", "2d", "1/3", "2/3", 0.5], ["F", "6k", 0.3525, 0, 0.2765]], "relaxed_in": "r²SCAN+U (U = 2.4 eV on Ni)", "starting_structure": "a calculated one from the Alexandria database"}, "values": {"band_gap_eV": 7.41, "gap_type": "between opposite spins", "valence_top_at": "Γ", "conduction_bottom_at": "Γ", "least_direct_gap_eV": 7.62, "least_direct_gap_at": "Γ", "numerical_error_eV": 0.17, "band_gap_with_spin_orbit_eV": 7.37, "band_gap_in_r²SCAN_eV": 3.41, "distance_between_the_two_spins'_valence_tops_eV": 0.58, "distance_between_the_two_spins'_conduction_bottoms_eV": 0.21, "quasiparticle_weight_at_valence_top": 0.75, "quasiparticle_weight_at_conduction_bottom": 0.87}, "ground_state": {"method": "r²SCAN+U", "program": "our DFT code", "energy_above_hull_meV_per_atom": 15, "band_gap_eV": 5.29, "magnetic_order": "ferromagnetic", "kind_of_order_is_decided_in_this_method": false}, "notes_on_the_results": {"notes": ["The valence top is in the minority spin, and the conduction bottom in the other.", "In r²SCAN+U the valence-band top lies elsewhere, at L.", "In r²SCAN+U the conduction-band bottom lies elsewhere, at L.", "The valence top of the minority spin lies 0.58 eV above the other spin's, and the conduction bottom of the majority spin lies 0.21 eV below the other spin's. The two bottoms lie 0.55 eV apart in r²SCAN+U (with the other spin's lower) and 1.25 eV apart in r²SCAN (with the other spin's lower).", "By their charge within the atoms' spheres, the states at the top are 85% Ni d, and those at the bottom 13% F s, 13% Ni s and 11% Ca s. Those at the other spin's bottom are 13% F s, 11% Ca s and 11% Ni s. At the bottom and the other spin's bottom, most of the charge lies between the spheres. At the k-points that were calculated, the lowest empty level with 35% or more of its charge in d orbitals lies 0.76 eV above the bottom. It has 85% in them, with most on Ni. In r²SCAN a d level is the lowest. In these runs r²SCAN's own gap is 3.41 eV, and these two states lie 4.74 eV apart in it. The electrons' permittivity ε∞, in the RPA on r²SCAN's orbitals, is 2.2 on the finest mesh. The quasiparticles' weights Z are 0.75 at the top and 0.87 at the bottom.", "Convergence: meshes of 8 and 12 k-points, with the screening and the empty bands cut off at 100 eV, put the two edge states 7.22 eV apart. Extrapolating the mesh changes that by −0.01 eV, and extrapolating the basis by +0.21 eV. These steps are numerical, and only their sum is G₀W₀'s gap. The basis's effect was found on a coarse mesh, with cutoffs of up to 400 eV, and carried to these states by a fit on their orbitals. The gap's numerical error is about ±0.17 eV, mostly from the basis. The error of the conduction bottoms' distance is about ±0.07 eV.", "With spin–orbit coupling and the spins along c, the gap is 7.37 eV, the two spins' conduction bottoms lie 0.21 eV apart and the lowest empty d level lies 0.76 eV above the bottom. The shifts are those of like states in self-consistent r²SCAN+U, at the edges' k-points and others near them in energy. That run has a U of 4 eV, starts from the collinear filling of the d orbitals, and tries no other.", "The remaining notes are on the crystal's structure and ground state.", "The magnetic order is undecided, since the lowest states are too close to rank with confidence.", "The gap depends on the order: in r²SCAN+U and on the same k-points, another state, with opposed spins and no net moment, has a gap that is 0.09 eV wider."]}, "run_times": {"this_property": ["Our DFT code, r²SCAN+U single point with band energies (9 atoms, 392 k-points, bands at 2 k-points, spin-polarised): 15 s on 4 vCPUs (Intel Xeon)."]}}